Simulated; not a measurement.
{"subject": "a clean grain boundary", "material": "Ir (fcc)", "boundary": "Σ9 (552)/(-1-12)[1-10] asymmetric tilt boundary", "method": "Plane-wave PAW DFT in our DFT code, at 0 K, without vibrations or spin–orbit coupling. The cell is a periodic bicrystal of 129 atoms, with two equivalent boundaries about 17 Å apart. r²SCAN relaxed its atoms (to 0.01 eV/Å, from a shaken start in place of the program's test for saddles) and its third vector, with the other two held at r²SCAN's bulk lattice. The boundary's energy is the bicrystal's excess over the perfect crystal, on the same k-points in the plane. The work of separation is the energy to part one boundary into two faces in the same repeat, so it has no plastic work and no larger reconstruction. The faces are as the cut leaves them, and may keep part of the boundary. r²SCAN relaxed the faces on a coarser mesh, and their energy is on the bicrystal's. The values in PBEsol and RPBE are single points on r²SCAN's structures, scaled evenly to each method's own bulk volume. The bicrystal's mesh has 64 k-points, a Gaussian smearing of 0.15 eV is extrapolated to none, and the smooth cutoff's middle is 570 eV in r²SCAN, 450 eV in PBEsol and 450 eV in RPBE. The search for lower electronic states was on for these energies.", "search": "Potentials only proposed the structures. 6,544 trials, many with annealing, varied the grains' slide and the boundary's number of atoms, in repeats of up to 2 coincidence cells. Most ran on the learned potential NEP89, and the learned potential PET-MAD ranked the best. The first two searches, which were independent, did not end on the same energy. r²SCAN relaxed 3 candidates, and this is the lowest that ended soundly, or the simplest within 0.003 J/m² plus 0.7% of it. The cut is the weakest that the potential found among 87 flat and wavy ones, with the two weakest compared in r²SCAN.", "lab_check": "This sort missed its lab check, of clean boundaries in metals. The median of three of our higher-energy boundaries stood for a polycrystal. The energies were measured hot, and ours are at 0 K. Works of separation are unchecked.", "our_tests": "These are of samples from all our crystals. Of 62 boundaries searched again, about three times as long and from other seeds, 4 fell by 3 to 5% in energy and no other by over 1%. In 30, grains 1.7 times as thick changed the energy by 1.3% on average (at most 6.5%), and the excess volume by 0.03 Å (10% of its mean). Relaxing 13 again, with no symmetry and the program's own tolerances and test for saddles, left 12 within 0.5%, while one grain of the other transformed. On six, VASP's r²SCAN was within 3% of our DFT code's in the work of separation, and in the energy within 4%, or 0.003 J/m² for a twin of 0.02.", "geometry": {"disorientation_deg": 38.9, "lower_grain's_directions": {"x": "[1-10]", "y": "[11-5]"}, "r²SCAN_lattice_constants_A": [3.845, 3.845, 3.845], "in_series": ["the misorientation of the (114) twin, on other planes through [1-10], at 54.7° (the plane's inclination to (114))"]}, "boundary_energy_J_m2": {"r²SCAN": 1.435, "PBEsol": 1.58, "RPBE": 1.322}, "work_of_separation_J_m2": {"r²SCAN": 4.79, "PBEsol": 5.07, "RPBE": 3.89}, "agreement": "The methods agree on the sign of the boundary's energy, and span 18% of r²SCAN's value. The methods agree on the sign of the work of separation, and span 25% of r²SCAN's value.", "r²SCAN_plain_faces": {"about": "r²SCAN relaxed the perfect crystal's slab, 14 Å thick or more and in its smallest repeat, at the flat cut on this plane that the potential found weakest. Where the grains' planes differ, it's the mean of their two slabs. The work to those faces is the work of that cleaving less the boundary's energy.", "work_of_cleaving_the_perfect_crystal_J_m2": 5.91, "work_of_separation_to_those_faces_J_m2": 4.48}, "r²SCAN_form": {"about": "A bond joins atoms within 3.28 Å. An atom is disturbed if its nearest shells, of twelve or more atoms, lie, as a root mean square, over a tenth of the shortest bond from their places in either grain. A hole's radius is the distance from its middle to the nearest nucleus. Counts are for one boundary.", "excess_volume_A3_per_A2": 0.29, "repeat_in_coincidence_cells": 1, "repeat's_area_A2": 54.3, "the_boundary's_plane_is": "no mirror or glide plane", "disturbed_atoms_per_nm2": 38.7, "net_bonds_missing_per_nm2": 22.1, "bonds_cut_in_separation_per_nm2": 36.8, "shortest_distances_A": {"bicrystal": {"Ir–Ir": 2.44}, "bulk": {"Ir–Ir": 2.72}}, "roomiest_hole's_radius_A": {"bicrystal": 2.12, "bulk": 1.92}}, "r²SCAN_sites": {"about": "The 12 most disturbed of the boundary's unlike sites, and then the bulk's.", "columns": ["element", "height_over_the_boundary_A", "in_each_repeat", "bonds", "shortest_bond_A", "mean_bond_A", "voronoi_volume_A3", "bader_charge_e"], "rows": [["Ir", 0.08, 1, 10, 2.65, 2.69, 15.2, 0.04], ["Ir", -0.54, 1, 10, 2.54, 2.73, 15.7, 0.04], ["Ir", -0.79, 1, 10, 2.56, 2.65, 14.5, 0.0], ["Ir", 0.0, 1, 10, 2.66, 2.71, 15.6, -0.02], ["Ir", 0.13, 1, 13, 2.72, 2.86, 16.2, -0.05], ["Ir", 1.23, 1, 11, 2.64, 2.68, 14.4, -0.02], ["Ir", 1.15, 1, 10, 2.6, 2.68, 15.2, 0.01], ["Ir", -2.25, 1, 12, 2.62, 2.72, 14.3, -0.04], ["Ir", 1.89, 1, 11, 2.66, 2.7, 14.8, -0.02], ["Ir", 1.96, 1, 11, 2.65, 2.69, 14.4, -0.01], ["Ir", -1.19, 1, 10, 2.44, 2.67, 14.8, 0.0], ["Ir", 1.24, 1, 10, 2.44, 2.68, 15.0, 0.01], ["Ir", "bulk", null, 12, 2.72, 2.72, 14.2, 0.0]]}, "r²SCAN_other_forms": [{"repeat_in_coincidence_cells": 1, "boundary_energy_J_m2": 1.456, "excess_volume_A3_per_A2": 0.36}, {"repeat_in_coincidence_cells": 1, "boundary_energy_J_m2": 1.514, "excess_volume_A3_per_A2": 0.28}], "r²SCAN_structure": {"about": "The relaxed bicrystal, in Cartesian Å. One boundary lies at z = 17.16, and the other at about 2.", "cell": [[2.719, 0.0, 0.0], [0.0, 19.979, 0.0], [-1.359, -8.358, 34.323]], "atoms": ["Ir 1.36 4.18 0.31", "Ir 1.36 17.50 0.32", "Ir 1.36 10.93 0.41", "Ir 0.00 1.97 1.43", "Ir 1.36 14.36 1.47", "Ir 1.36 7.66 1.55", "Ir 0.00 19.03 2.09", "Ir 0.00 16.49 2.34", "Ir 0.00 9.87 2.35", "Ir 1.36 4.04 2.74", "Ir 1.36 12.11 2.94", "Ir 0.00 6.24 3.38", "Ir 1.36 0.58 3.60", "Ir 0.00 14.31 3.80", "Ir 1.36 8.43 4.17", "Ir 0.00 2.67 4.52", "Ir 1.36 16.63 4.62", "Ir 0.00 10.71 4.88", "Ir 1.36 4.85 5.28", "Ir 0.00 -1.09 5.29", "Ir 1.36 12.92 5.67", "Ir 0.00 7.03 6.04", "Ir 1.36 1.10 6.23", "Ir 0.00 15.16 6.42", "Ir 1.36 9.26 6.75", "Ir 0.00 3.33 7.09", "Ir 1.36 17.42 7.17", "Ir 0.00 11.46 7.50", "Ir 1.36 5.54 7.89", "Ir 0.00 -0.37 8.06", "Ir 1.36 13.69 8.25", "Ir 0.00 7.77 8.59", "Ir 1.36 1.85 8.87", "Ir 0.00 15.93 9.01", "Ir 1.36 9.99 9.36", "Ir 0.00 4.05 9.70", "Ir 1.36 -1.85 9.84", "Ir 0.00 12.21 10.12", "Ir 1.36 6.29 10.47", "Ir 0.00 0.37 10.66", "Ir 1.36 14.44 10.83", "Ir 0.00 8.52 11.21", "Ir 1.36 2.56 11.54", "Ir 0.00 16.65 11.63", "Ir 1.36 10.72 11.97", "Ir 0.00 4.82 12.29", "Ir 1.36 -1.10 12.49", "Ir 0.00 12.95 12.68", "Ir 1.36 7.06 13.05", "Ir 0.00 1.09 13.43", "Ir 1.36 15.13 13.43", "Ir 0.00 9.27 13.84", "Ir 1.36 3.35 14.09", "Ir 0.00 -2.67 14.20", "Ir 1.36 11.55 14.55", "Ir 0.00 5.67 14.92", "Ir 1.36 -0.58 15.11", "Ir 0.00 13.74 15.33", "Ir 1.36 7.87 15.77", "Ir 1.36 15.94 15.97", "Ir 0.00 10.11 16.36", "Ir 0.00 3.49 16.37", "Ir 0.00 0.95 16.62", "Ir 1.36 12.32 17.16", "Ir 1.36 5.62 17.24", "Ir 0.00 -1.97 17.29", "Ir 1.36 9.05 18.31", "Ir 1.36 2.48 18.39", "Ir 1.36 -4.18 18.40", "Ir 0.00 13.60 19.06", "Ir 0.00 0.22 19.08", "Ir 0.00 6.89 19.12", "Ir 1.36 11.34 19.77", "Ir 1.36 -1.94 19.79", "Ir 1.36 4.70 19.84", "Ir 0.00 9.14 20.61", "Ir 0.00 2.49 20.67", "Ir 0.00 -4.19 20.67", "Ir 1.36 0.25 21.42", "Ir 1.36 13.57 21.42", "Ir 1.36 6.93 21.46", "Ir 0.00 11.36 22.16", "Ir 0.00 -1.97 22.18", "Ir 0.00 4.70 22.20", "Ir 1.36 9.15 22.99", "Ir 1.36 -4.18 23.01", "Ir 1.36 2.48 23.02", "Ir 0.00 13.58 23.77", "Ir 0.00 0.26 23.77", "Ir 0.00 6.93 23.78", "Ir 1.36 11.36 24.52", "Ir 1.36 -1.96 24.55", "Ir 1.36 4.70 24.55", "Ir 0.00 9.14 25.34", "Ir 0.00 -4.18 25.35", "Ir 0.00 2.48 25.36", "Ir 1.36 13.58 26.13", "Ir 1.36 6.92 26.14", "Ir 1.36 0.26 26.14", "Ir 0.00 11.37 26.90", "Ir 0.00 4.70 26.90", "Ir 0.00 -1.96 26.91", "Ir 1.36 9.14 27.68", "Ir 1.36 -4.18 27.69", "Ir 1.36 2.48 27.70", "Ir 0.00 6.92 28.49", "Ir 0.00 -6.40 28.49", "Ir 0.00 0.26 28.52", "Ir 1.36 4.69 29.26", "Ir 1.36 11.36 29.27", "Ir 1.36 -1.96 29.27", "Ir 0.00 9.15 30.02", "Ir 0.00 -4.18 30.03", "Ir 0.00 2.47 30.05", "Ir 1.36 6.92 30.83", "Ir 1.36 -6.39 30.86", "Ir 1.36 0.26 30.88", "Ir 0.00 4.69 31.58", "Ir 0.00 -1.94 31.62", "Ir 0.00 11.37 31.62", "Ir 1.36 -4.17 32.36", "Ir 1.36 9.13 32.37", "Ir 1.36 2.48 32.43", "Ir 0.00 6.93 33.20", "Ir 0.00 -6.42 33.25", "Ir 0.00 0.29 33.27", "Ir 1.36 4.73 33.92", "Ir 1.36 11.40 33.96", "Ir 1.36 -1.98 33.98"]}, "run_times": ["search for the boundary's low forms, on the learned potential NEP89 (in LAMMPS) and the learned potential PET-MAD, 4 runs: 1,264 to 1,960 s each on 16 vCPUs (AMD EPYC, Intel Xeon).", "r²SCAN relaxation of the bulk, in our DFT code (1 atoms): 14 s on 16 vCPUs (AMD EPYC).", "r²SCAN relaxation of one form of the boundary, with single points of it and of the perfect crystal, in our DFT code, 3 runs (124 to 129 atoms): 1,019 to 1,331 s each on 16 vCPUs (AMD EPYC).", "r²SCAN single points of the bicrystal and the perfect crystal, in our DFT code, 3 runs (124 to 129 atoms): 245 to 274 s each on one H100.", "search for the weakest cut, on the learned potential PET-MAD (129 atoms): 133 s on 16 vCPUs (AMD EPYC).", "r²SCAN relaxation and single point of the cleaved cell, in our DFT code, 2 runs (129 atoms): 2,098 to 5,086 s each on 32 vCPUs (AMD EPYC, Intel Xeon).", "PBEsol relaxation of the bulk, in our DFT code (1 atoms): 16 s on 16 vCPUs (AMD EPYC).", "PBEsol single points of the bicrystal and the perfect crystal, in our DFT code (129 atoms): 147 s on one H100.", "PBEsol single point of the cleaved cell, in our DFT code (129 atoms): 934 s on 32 vCPUs (AMD EPYC).", "RPBE relaxation of the bulk, in our DFT code (1 atoms): 12 s on 16 vCPUs (AMD EPYC).", "RPBE single points of the bicrystal and the perfect crystal, in our DFT code (129 atoms): 118 s on one H100.", "RPBE single point of the cleaved cell, in our DFT code (129 atoms): 889 s on 32 vCPUs (AMD EPYC).", "search for the perfect crystal's weakest flat cut, on the learned potential PET-MAD (54 atoms): 49 s on 8 vCPUs (AMD EPYC).", "r²SCAN relaxation and single point of the cleaved cell, in our DFT code (54 atoms): 49 s on one H100.", "r²SCAN relaxation and single point of the cleaved cell, in our DFT code (18 atoms): 1,080 s on 8 vCPUs (Intel Xeon)."]}